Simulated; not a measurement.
{"material": "HfO2 with Ca on 3.12% of the cation sites and compensating vacancies on 1.56% of the O sites, as a (111) film at +2% biaxial strain", "wanted": "its permittivity, stiffness and piezoelectric constants", "series": ["Fluorite oxides with 1 Ca on cation sites and 1 anion vacancy, in a cell of 32 formula units, as a (111) film at +2% strain: the host changes", "HfO2 with 1 X on cation sites and 1 anion vacancy, in a cell of 32 formula units, as a (111) film at +2% strain: the element X changes", "HfO2 with 1 Ca on cation sites and 1 anion vacancy, in a cell of 32 formula units, as a (111) film: the strain changes", "HfO2 with n Ca on cation sites and n anion vacancies, in a cell of 32 formula units, as a (111) film at +2% strain: the number n changes"], "method": "Plane-wave PAW DFT in our DFT code, at 0 K, in a neutral periodic cell of 32 formula units, Hf31CaO63, with a smooth cutoff centred at 570 eV (510 in HSE06). Structures were searched with the learned potential PET-MAD, and relaxed on the forces of r²SCAN+rVV10. The cations are in one fixed quasi-random arrangement. Vacancies and guest anions are on the lowest sites that a search of each stress-free phase found. The search for the tetragonal phase leans against forms in which Hf and Zr lose their eighth bond, so such a form can lie lower. The film is a bulk cell with no surfaces, whose plane is held at this strain from the same composition's stress-free polar phase (positive is tensile). It can stretch and shear out of that plane. The other phases are clamped to that plane, each in the lowest of the orientations that fit it best. One that wasn't found may last in an orientation that fits less well. Values in r²SCAN, PBEsol and LDA are each relaxed again in that functional, on its own lattice. Gaps are between the last filled and the first empty level on four k-points that include Γ, after a search for lower electronic states, and HSE06's are on the r²SCAN+rVV10 structures. Optical permittivities and Born charges are by perturbation theory, on k-points that our DFT code refines. The ions' harmonic response, the stiffness and the Berry phases are by finite differences on the k-point (¼, ¼, ¼).", "definitions": "Permittivities are relative and at fixed strain, stiffnesses are at fixed field, and piezoelectric constants are the proper ones. All are those of one domain, with no part from moving walls, hopping defects or a change of phase. Axes 1, 2 and 3 are x, y and z, which lie along or near each cell's a, b and c. In the polar phase a is the long axis, and c points along the polarisation as counted from the fluorite structure. The tetragonal phase has a cell like the fluorite's, and its fourfold axis is that of its largest shift, which is usually a. d33f is along the normal of the film, with the plane across it clamped. A mean is a third of the trace. Stiffnesses are the slopes of the stress in the strained state, and C13 is that of σ3. The effective polar frequency is that at which one vibration with all the Born charges' strength would give the ions' part of the permittivity. The shifts are means along axis 3, for a field or a strain along it, and linearity is tested only there. Coordinations are Hoppe's effective ones.", "known_errors": ["Mean errors of r²SCAN+rVV10 against measurements at room temperature, with marks that were set beforehand: monoclinic and polar fluorites' static permittivity, 17% on 4 values (mark 25%); bulk yttria-stabilised zirconia's static permittivity, 21% on 4 values (mark 20%) and 44% on 1 change with doping, which misses; doped tetragonal and cubic films' static permittivity, 41% on 6 values (mark 25%), which misses; yttria-stabilised zirconia's optical permittivity, 9% on 1 value (mark 10%).", "For HfO2 and its alloys alone, the sizes were off by these amounts: static permittivity −31 to +145% (8 values).", "For ZrO2 and its alloys alone, the sizes were off by these amounts: static permittivity −11 to +27% (6 values); optical permittivity +9% (1 value).", "Laboratories differ by up to about half on these permittivities. Stiffnesses, piezoelectric constants, strained films and uncompensated vacancies weren't checked against measurements.", "Against denser k-meshes, in one or two doped cells, the semilocal permittivities, stiffnesses and e33 moved by 0.2% at most, and the shears' e by under 2%, but the one k-point splits tetragonal HfO2's two equal principal values by up to 6%.", "In 16 polar cells VASP, along our DFT code's patterns of shifts, differed on average by 2.9% in the ions' part of ε33, 3.7% in e33 and 0.6% in C33.", "In 3 doped hafnias, the standard deviation between two or three quasi-random arrangements was 0 to 2% in the monoclinic phase's mean static permittivity, 1 to 5% in the polar one's, 18 to 39% in the tetragonal one's and 7 to 43% in e33.", "In 5 doped zirconias, the standard deviation between two or three quasi-random arrangements was 0 to 1% in the monoclinic phase's mean static permittivity, 1 to 10% in the polar one's, 2 to 7% in the tetragonal one's and 3 to 32% in e33."], "doubts": ["Some of these results are doubtful; see the notes after them."], "phases": {"polar orthorhombic (Pca2₁)": {"mean_static_permittivity": {"r²SCAN+rVV10": 23.1, "r²SCAN": 24.2, "PBEsol": 24.7, "LDA": 23.2}, "static_permittivity_normal_to_the_film": {"r²SCAN+rVV10": 21.9, "r²SCAN": 22.5, "PBEsol": 23.2, "LDA": 22.4}, "static_permittivity_11_22_33": {"r²SCAN+rVV10": [20.0, 24.7, 24.7], "r²SCAN": [20.4, 26.0, 26.1], "PBEsol": [21.3, 26.8, 25.9], "LDA": [20.3, 25.2, 24.1]}, "mean_optical_permittivity": {"r²SCAN+rVV10": 4.66, "r²SCAN": 4.63, "PBEsol": 5.06, "LDA": 5.08}, "e33_C_per_m2": {"r²SCAN+rVV10": -1.25, "r²SCAN": -1.31, "PBEsol": -1.18, "LDA": -1.17}, "e31_C_per_m2": {"r²SCAN+rVV10": -2.08, "r²SCAN": -2.7, "PBEsol": -2.05, "LDA": -1.4}, "e32_C_per_m2": {"r²SCAN+rVV10": -1.58, "r²SCAN": -1.7, "PBEsol": -1.53, "LDA": -1.4}, "e15_C_per_m2": {"r²SCAN+rVV10": -0.37, "r²SCAN": -0.49, "PBEsol": -0.37, "LDA": -0.21}, "e24_C_per_m2": {"r²SCAN+rVV10": 0.59, "r²SCAN": 0.53, "PBEsol": 0.63, "LDA": 0.74}, "d33f_pm_per_V": {"r²SCAN+rVV10": -0.41, "r²SCAN": -0.93, "PBEsol": -0.26, "LDA": 0.57}, "C11_C22_C33_GPa": {"r²SCAN+rVV10": [312, 383, 385], "r²SCAN": [269, 377, 379], "PBEsol": [298, 365, 368], "LDA": [346, 388, 388]}, "C23_C13_C12_GPa": {"r²SCAN+rVV10": [118, 87, 116], "r²SCAN": [113, 68, 98], "PBEsol": [115, 86, 112], "LDA": [126, 109, 136]}, "C44_C55_C66_GPa": {"r²SCAN+rVV10": [84, 70, 109], "r²SCAN": [82, 61, 103], "PBEsol": [78, 65, 102], "LDA": [82, 76, 112]}, "gap_eV": {"r²SCAN+rVV10": 4.07, "r²SCAN": 4.15, "PBEsol": 3.66, "LDA": 3.61, "HSE06": 5.22}, "lattice_constants_A": {"r²SCAN+rVV10": [5.282, 5.065, 5.094], "r²SCAN": [5.3, 5.076, 5.109], "PBEsol": [5.278, 5.064, 5.091], "LDA": [5.227, 5.024, 5.047]}, "what_explains_them_in_r²SCAN+rVV10": {"angles_deg": [91.4, 91.4, 91.3], "volume_per_cation_site_A3": 34.04, "density_g_per_cm3": 10.033, "by_element": {"Ca": {"coordination": 5.9, "bond_A": 2.313, "bader_charge_e": 1.58, "mean_born_charge_e": 2.53, "shift_against_O_pm_per_MV_per_cm": 0.92, "shift_against_O_pm_per_percent_of_strain": -1.89}, "Hf": {"coordination": 6.6, "bond_A": 2.137, "bader_charge_e": 2.73, "mean_born_charge_e": 5.17, "shift_against_O_pm_per_MV_per_cm": 0.85, "shift_against_O_pm_per_percent_of_strain": -0.94}, "O": {"coordination": 3.4, "bond_A": 2.14, "bader_charge_e": -1.37, "mean_born_charge_e": -2.58}}, "mean_stress_in_the_plane_GPa": 6.8, "anions'_mean_polar_shift_A": 0.257, "vacancies'_and_guest_anions'_sites": [{"what": "anion vacancy", "bonded_sites": ["Ca", "Hf", "Hf"], "nearest_dopant_A": 2.0}], "effective_polar_frequency_per_cm": 285, "ions'_part_of_the_permittivity_33": {"linear": 20.1, "between fields of ±1 MV/cm": 20.1}, "with_the_ions_clamped": {"e33_C_per_m2": 0.57, "C33_GPa": 427}, "ions'_part_of_e33_C_per_m2": {"linear": -1.81, "between strains of ±0.5%": -1.82}}}, "tetragonal (P4₂/nmc)": {"orientation": "It has its fourfold axis at about 55° to the film's normal.", "mean_static_permittivity": {"r²SCAN+rVV10": 30.1, "r²SCAN": 30.6, "LDA": 29.3}, "static_permittivity_normal_to_the_film": {"r²SCAN+rVV10": 24.2, "r²SCAN": 26.2, "LDA": 23.1}, "static_permittivity's_principal_values": {"r²SCAN+rVV10": [20.6, 29.4, 40.2], "r²SCAN": [20.4, 31.8, 39.6], "LDA": [20.6, 27.0, 40.2]}, "mean_optical_permittivity": {"r²SCAN+rVV10": 4.65, "r²SCAN": 4.62, "PBEsol": 5.05, "LDA": 5.08}, "gap_eV": {"r²SCAN+rVV10": 4.55, "r²SCAN": 4.57, "PBEsol": 4.06, "LDA": 4.06, "HSE06": 5.7}, "lattice_constants_A": {"r²SCAN+rVV10": [5.2, 5.085, 5.1], "r²SCAN": [5.224, 5.097, 5.105], "PBEsol": [5.193, 5.083, 5.1], "LDA": [5.14, 5.04, 5.059]}, "share_of_Hf_and_Zr_with_eight_bonds_of_those_that_vacancies_allow": {"r²SCAN+rVV10": 0.15, "r²SCAN": 0.11, "PBEsol": 0.29, "LDA": 0.33}, "no_value": {"PBEsol": "It has a vibration that is unstable or too flat to judge, so nothing is given in which the ions move."}, "what_explains_them_in_r²SCAN+rVV10": {"angles_deg": [91.2, 92.3, 92.0], "volume_per_cation_site_A3": 33.65, "density_g_per_cm3": 10.148, "by_element": {"Ca": {"coordination": 6.0, "bond_A": 2.32, "bader_charge_e": 1.59, "mean_born_charge_e": 2.55, "shift_against_O_pm_per_MV_per_cm": 1.9}, "Hf": {"coordination": 6.5, "bond_A": 2.128, "bader_charge_e": 2.73, "mean_born_charge_e": 5.17, "shift_against_O_pm_per_MV_per_cm": 2.31}, "O": {"coordination": 3.3, "bond_A": 2.133, "bader_charge_e": -1.37, "mean_born_charge_e": -2.59}}, "mean_stress_in_the_plane_GPa": 2.3, "anions'_mean_tetragonal_shift_along_a_b_c_A": [0.3, 0.0, 0.02], "vacancies'_and_guest_anions'_sites": [{"what": "anion vacancy", "bonded_sites": ["Ca", "Hf", "Hf", "Hf"], "nearest_dopant_A": 2.1}], "effective_polar_frequency_per_cm": 243, "ions'_part_of_the_permittivity_33": {"linear": 28.7, "between fields of ±1 MV/cm": 50.0}}}, "monoclinic (P2₁/c)": {"orientation": "It has its long axis (when stress-free) at about 55° to the film's normal, its twofold axis at about 55° to the film's normal and the normal within its obtuse angle.", "mean_static_permittivity": {"r²SCAN+rVV10": 18.1, "r²SCAN": 18.5, "PBEsol": 19.0, "LDA": 18.2}, "static_permittivity_normal_to_the_film": {"r²SCAN+rVV10": 19.2, "r²SCAN": 19.6, "PBEsol": 20.1, "LDA": 19.1}, "static_permittivity's_principal_values": {"r²SCAN+rVV10": [15.4, 19.2, 19.7], "r²SCAN": [15.4, 19.8, 20.2], "PBEsol": [15.9, 20.4, 20.8], "LDA": [15.3, 19.3, 19.8]}, "mean_optical_permittivity": {"r²SCAN+rVV10": 4.65, "r²SCAN": 4.62, "PBEsol": 5.04, "LDA": 5.07}, "gap_eV": {"r²SCAN+rVV10": 4.09, "r²SCAN": 4.22, "PBEsol": 3.69, "LDA": 3.59, "HSE06": 5.26}, "lattice_constants_A": {"r²SCAN+rVV10": [5.107, 5.305, 4.943], "r²SCAN": [5.128, 5.315, 4.957], "PBEsol": [5.105, 5.307, 4.938], "LDA": [5.054, 5.267, 4.895]}, "what_explains_them_in_r²SCAN+rVV10": {"angles_deg": [90.4, 95.3, 90.5], "volume_per_cation_site_A3": 33.33, "density_g_per_cm3": 10.245, "by_element": {"Ca": {"coordination": 5.9, "bond_A": 2.274, "bader_charge_e": 1.57, "mean_born_charge_e": 2.59, "shift_against_O_pm_per_MV_per_cm": 0.62}, "Hf": {"coordination": 6.6, "bond_A": 2.121, "bader_charge_e": 2.72, "mean_born_charge_e": 5.13, "shift_against_O_pm_per_MV_per_cm": 0.52}, "O": {"coordination": 3.4, "bond_A": 2.121, "bader_charge_e": -1.36, "mean_born_charge_e": -2.56}}, "mean_stress_in_the_plane_GPa": -2.4, "vacancies'_and_guest_anions'_sites": [{"what": "anion vacancy", "bonded_sites": ["Ca", "Hf", "Hf"], "nearest_dopant_A": 2.0}], "effective_polar_frequency_per_cm": 338, "ions'_part_of_the_permittivity_33": {"linear": 14.2, "between fields of ±1 MV/cm": 14.2}}}}, "changes": {"from": "HfO2 with Ca on 3.12% of the cation sites and compensating vacancies on 1.56% of the O sites, as a (111) film at 0% biaxial strain", "the polar phase's static permittivity normal to the film": {"r²SCAN+rVV10": 0.7, "r²SCAN": 0.6, "PBEsol": 0.6, "LDA": 1.0, "methods_agree_on_the_sign": "yes"}, "the polar phase's e33, in C/m²": {"r²SCAN+rVV10": 0.05, "r²SCAN": -0.14, "PBEsol": 0.04, "LDA": 0.19, "methods_agree_on_the_sign": "no"}, "the polar phase's d33 with its plane clamped, in pm/V": {"r²SCAN+rVV10": 1.47, "r²SCAN": 1.21, "PBEsol": 1.57, "LDA": 2.04, "methods_agree_on_the_sign": "yes"}, "the tetragonal phase's static permittivity normal to the film, with its fourfold axis at about 55° to the film's normal": {"r²SCAN+rVV10": -10.5, "r²SCAN": -8.5, "LDA": -13.3, "methods_agree_on_the_sign": "yes", "note": "In at least one method the other case's tetragonal cell is far from its pure phase."}}, "r²SCAN+rVV10_structure_of_the_polar_phase": {"cell_A": [[10.562, -0.115, -0.142], [-0.118, 10.128, -0.142], [-0.118, -0.115, 10.187]], "fractional_positions": {"Ca": "0.9895 0.9920 0.9976", "Hf": "0.9822 0.9890 0.5029; 0.0143 0.7597 0.7518; 0.0143 0.7579 0.2472; 0.9817 0.4885 0.9957; 0.9808 0.4947 0.5043; 0.0149 0.2590 0.7458; 0.0052 0.2669 0.2655; 0.7686 0.9924 0.7515; 0.7691 0.9930 0.2504; 0.7375 0.7615 0.0015; 0.7332 0.7594 0.5011; 0.7642 0.4930 0.7511; 0.7662 0.4969 0.2486; 0.7338 0.2560 0.0015; 0.7312 0.2550 0.5009; 0.4845 0.9870 0.0009; 0.4817 0.9882 0.5015; 0.5168 0.7573 0.7486; 0.5149 0.7581 0.2495; 0.4889 0.4935 0.9988; 0.4822 0.4895 0.4981; 0.5161 0.2565 0.7476; 0.5156 0.2563 0.2490; 0.2645 0.9877 0.7546; 0.2638 0.9913 0.2539; 0.2347 0.7565 0.0006; 0.2319 0.7572 0.5003; 0.2670 0.4963 0.7468; 0.2652 0.4916 0.2460; 0.2520 0.2620 0.9893; 0.2343 0.2554 0.4992", "O": "0.8614 0.8521 0.8703; 0.8841 0.8568 0.6256; 0.8617 0.8592 0.3783; 0.8770 0.8484 0.1322; 0.9333 0.5900 0.8236; 0.8162 0.5927 0.5735; 0.9316 0.5935 0.3270; 0.8164 0.5895 0.0694; 0.8610 0.3558 0.8754; 0.8837 0.3584 0.6254; 0.8609 0.3577 0.3761; 0.8904 0.3619 0.1281; 0.9273 0.0988 0.8089; 0.8141 0.0895 0.5674; 0.9339 0.0931 0.3270; 0.8235 0.1070 0.0873; 0.6139 0.8939 0.8774; 0.6330 0.8931 0.6257; 0.6118 0.8927 0.3770; 0.6335 0.8974 0.1251; 0.6806 0.6572 0.8211; 0.5671 0.6582 0.5706; 0.6808 0.6590 0.3211; 0.5691 0.6607 0.0738; 0.6138 0.3938 0.8744; 0.6337 0.3925 0.6246; 0.6120 0.3935 0.3754; 0.6377 0.3923 0.1246; 0.6778 0.1558 0.8245; 0.5672 0.1571 0.5736; 0.6794 0.1579 0.3226; 0.5644 0.1584 0.0724; 0.3669 0.8546 0.8760; 0.3830 0.8578 0.6275; 0.3618 0.8556 0.3761; 0.3865 0.8585 0.1261; 0.4339 0.5937 0.8240; 0.3180 0.5927 0.5725; 0.4305 0.5906 0.3206; 0.3162 0.5857 0.0702; 0.3675 0.3598 0.8683; 0.3856 0.3563 0.6213; 0.3587 0.3569 0.3702; 0.3918 0.3592 0.1211; 0.4264 0.0969 0.8304; 0.3159 0.0919 0.5747; 0.4303 0.0933 0.3261; 0.3025 0.0918 0.0750; 0.1253 0.8838 0.8719; 0.1322 0.8952 0.6246; 0.1121 0.8914 0.3778; 0.1406 0.8814 0.1318; 0.1804 0.6527 0.8232; 0.0687 0.6594 0.5754; 0.1824 0.6541 0.3241; 0.0728 0.6464 0.0787; 0.1173 0.3915 0.8780; 0.1357 0.3936 0.6243; 0.1107 0.3975 0.3776; 0.1349 0.3509 0.1248; 0.1740 0.1515 0.8323; 0.0680 0.1613 0.5703; 0.1743 0.1564 0.3188"}}, "notes_on_the_results": {"doubts": ["In every method the tetragonal cell has distorted with the cell's own period, and only 11 to 33% of the Hf and Zr that could have eight bonds keep them. That can halve its permittivity.", "The tetragonal phase's ions don't respond linearly to fields of ±1 MV/cm in r²SCAN+rVV10, so its linear values may hold only for much smaller ones."]}, "run_times": ["one phase's search with PET-MAD, and its r²SCAN+rVV10 relaxations in our DFT code, 6 runs (95 atoms): 601 to 2,834 s each on 4 vCPUs (AMD EPYC).", "one phase's r²SCAN+rVV10 relaxations in our DFT code as a clamped film, with starts and steps from PET-MAD, 3 runs (95 atoms): 139 to 772 s each on 8 vCPUs (AMD EPYC, Intel Xeon).", "r²SCAN+rVV10 relaxations and responses to fields and strains, for 3 phases, in our DFT code (95 atoms): 3,601 s on 16 vCPUs (AMD EPYC).", "the phases relaxed again in r²SCAN, in our DFT code, with steps from PET-MAD (95 atoms): 213 s on 8 vCPUs (AMD EPYC).", "r²SCAN relaxations and responses to fields and strains, for 3 phases, in our DFT code (95 atoms): 1,452 s on 16 vCPUs (AMD EPYC).", "the phases relaxed again in PBEsol, in our DFT code, with steps from PET-MAD (95 atoms): 127 s on 8 vCPUs (AMD EPYC).", "PBEsol relaxations and responses to fields and strains, for 3 phases, in our DFT code (95 atoms): 1,908 s on 16 vCPUs (AMD EPYC).", "the phases relaxed again in LDA, in our DFT code, with steps from PET-MAD (95 atoms): 202 s on 8 vCPUs (AMD EPYC).", "LDA relaxations and responses to fields and strains, for 3 phases, in our DFT code (95 atoms): 2,032 s on 16 vCPUs (AMD EPYC).", "HSE06 single points in our DFT code, with a search for lower electronic states (95 atoms): 2,952 s on 16 vCPUs (Intel Xeon)."]}